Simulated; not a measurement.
{"film": "amorphous In–Ga–Zn oxide (In:Ga:Zn = 3:1:1)", "defect": "one H in an oxygen vacancy", "method": "Plane-wave PAW DFT in VASP 6.6.1, with the potentials In_d, Ga_d_GW, Zn, O and H, at 450 eV, in a periodic amorphous cell of about 72 metal atoms, made self-consistent at the one k-point (¼, ¼, ¼). Each run begins with a rough one in PBEsol, which in a charged cell gives a BRMIX warning, as it starts from neutral atoms. Every run is a single point at a structure that r²SCAN relaxed in our DFT code, in a cell that a learned potential had quenched. A defect's structure is a minimum from a search about one site. It needn't be the lowest there, nor its charge the stable one. The cell has one defect for about 100 O, and a uniform background cancels any charge. Its O are matched to the perfect film's by the least movement, which also names any vacant site, and a distance from the defect is from the nearest of that site and its H. r²SCAN and LAK are meta-GGAs, and HSE06 is a screened hybrid. A hyperfine coupling, as ESR or ENDOR sees it, is between the cell's one unpaired electron and a nucleus, with the atoms at rest, scalar relativity and no spin–orbit coupling. It has an isotropic (Fermi contact) part and a dipolar one, and its principal values include both. The core's polarisation is included for O, and left out for the metals. The nuclear g-factors are 5.586 for ¹H, −0.758 for ¹⁷O, 1.231 for ¹¹⁵In, 1.344 for ⁶⁹Ga and 0.350 for ⁶⁷Zn, from PySCF's table. An atom's spin is that within its own sphere, so the atoms' spins add up to less than one, and H's small sphere holds only about 37% of a neutral H atom's. The spread is the share of the atoms over which the spin lies, by the participation ratio of their spins' sizes. The pattern's standard deviation is that in field of all the ESR lines together, resolved splittings included, from the couplings of all the cell's In, Ga and H, taken as those isotopes, over all directions, at a g of 2 and in a much greater field. It isn't one line's width, and where one nucleus gives most of it, ESR may see separate lines. In, Ga and Zn count as bonded to O within 2.65, 2.35 and 2.5 Å, and to H within 2.45, 2.2 and 2.25, and H to O within 1.3.", "film's_making": "The film is modelled by 8 cubic, periodic and stoichiometric cells of 168 atoms, with no surface and no hydrogen of their own. A learned potential cooled each from a melt, at 10 K/ps from 1,900 to 700 K, at no pressure. r²SCAN relaxed the cells to zero pressure, though a cube keeps a shear stress of about 1 GPa, and aged them: it put a vacancy (neutral, and +2) or a proton at each O, or a hydride beside each metal atom, relaxed, undid that and relaxed again, and kept any form that was over 0.04 eV lower with no O–O or metal–metal bond. A wider search can still find lower ones. A sputtered or ALD film isn't made so, and its structure may differ.", "known_errors": "Such a form is almost never the stable one, and many sites have none. Of about 2,100, 99% lay over the mean of the two neighbouring charges in HSE06, and a neutral H atom by 1.7 to 3.2 eV. In eight small radicals in r²SCAN, each element's largest principal values were on average within 3% of those of PySCF with all electrons. In another, whose spin lies in a p orbital of O, r²SCAN's isotropic part there was 50% too large, and HSE06's 4%. At a Zn with spin in its d shell, the core's term that is left out can exceed the isotropic coupling. In six defects' cells in r²SCAN, four k-points moved the largest isotropic coupling by at most 3%, though in three the gap closed, so a larger cell, which wasn't tried, might not hold the electron so. LAK's and HSE06's values are at r²SCAN's structure, and would differ at their own. No second code has repeated a film.", "lab_check": "Against the largest principal values at ten nuclei, of interstitial Zn in ZnSe, H in CaF₂, muonium in MgO and the radicals ZnH, GaO and InO, HSE06's median miss was 5%, with eight within 30%, which passes our bars of 15% and three quarters. r²SCAN's was 5%, and LAK's 6%. But the only Ga and In among them, in GaO and InO, were 46 and 68% too small in HSE06, 30 and 44% in r²SCAN, and 10 and 12% in LAK. We found no measured coupling of a vacancy, or in a film.", "series": "Hyperfine couplings: single H atoms in oxygen vacancies in amorphous In–Ga–Zn oxide (In:Ga:Zn = 3:1:1)", "cell": {"name": "cell 4, site 114", "atoms_with_no_defect": "In42 Ga14 Zn14 O98", "side_Å": 13.01, "film's_density_g/cm³": 6.27}, "charge": "0", "hydrogen_is": "H on metal", "metals_about_the_vacant_site_in_the_perfect_film": "In2Zn", "atoms_within_4_Å_of_the_defect_or_described_below,_by_their_numbers_in_this_cell,_xyz_in_Å": "the vacant site: -0.33 -0.83 -1.78; H 167: 0.00 0.00 0.00; Zn 66: -0.56 -1.64 0.04; In 5: 0.77 -1.59 -3.09; In 28: -1.27 0.89 1.14; In 25: -2.53 0.27 -1.89; O 81: -2.32 -0.82 -0.04; O 120: 2.48 0.02 0.24; O 71: 0.63 -1.99 1.61; O 95: 0.25 2.42 1.28; O 156: -2.24 1.90 -0.58; Ga 43: 2.29 -1.15 1.63; O 70: -1.89 0.83 -3.78; O 130: 1.03 -0.07 -4.49; O 129: -2.02 -3.33 -2.64; In 33: 2.28 1.95 1.20; O 88: 1.21 -3.62 -2.37; O 126: 2.83 -1.29 -2.38; Ga 46: -0.55 -4.07 -1.91; O 72: -0.71 -3.62 -0.11; O 114: -0.66 0.03 3.31; Zn 60: -0.71 3.19 -0.82; O 83: 0.75 2.73 -1.94; O 117: -0.07 -2.60 -4.76; In 18: 1.25 1.87 -3.73; O 91: 2.43 0.44 2.85; Zn 58: -1.98 -2.87 -4.54; In 10: 3.70 0.50 -1.36; O 118: -2.21 2.13 2.54; In 36: 2.62 -0.16 -5.96; In 40: 1.44 -4.02 -5.26", "about_this_form": ["In r²SCAN this form's highest filled level lies over the conduction edge or within 0.3 eV of it, so in a larger cell the band may take its electrons."], "electrons": "one more than O²⁻, OH⁻, H⁻ and H₂ need", "spin's_spread": {"r²SCAN": 0.041, "LAK": 0.038, "HSE06": 0.032}, "atom_with_the_most_spin_in_its_sphere": {"r²SCAN": "In 5", "LAK": "In 5", "HSE06": "In 5"}, "nuclei,_which_are_any_H_and_the_atoms_with_the_most_spin_or_contact_density": [{"nucleus": "¹H of atom 167", "neighbours_(and_how_many_O_each_metal_has)": "Zn at 1.74 Å (3 O), In at 1.93 Å (5 O); nearest O at 2.46 and 2.49 Å", "spin_in_s,_p_and_d": {"r²SCAN": "0.021 0.001 0.000", "LAK": "0.020 0.001 0.000", "HSE06": "0.016 0.001 0.000"}, "isotropic_coupling_MHz": {"r²SCAN": 81.2, "LAK": 77.1, "HSE06": 62.2}, "principal_values_MHz": {"r²SCAN": [78.2, 78.6, 86.6], "LAK": [74.0, 74.5, 82.7], "HSE06": [58.9, 59.4, 68.2]}}, {"nucleus": "¹¹⁵In of atom 5", "neighbours": "O at 2.08, 2.13, 2.19 and 2.20 Å; nearest metal Ga at 3.05 Å", "from_the_defect_Å": 1.87, "in_the_perfect_film": "O at 2.06, 2.06, 2.11, 2.16 and 2.17 Å; nearest metal Ga at 3.13 Å", "moved_from_there_Å": 0.19, "spin_in_s,_p_and_d": {"r²SCAN": "0.117 0.094 0.003", "LAK": "0.126 0.104 0.000", "HSE06": "0.138 0.095 0.006"}, "isotropic_coupling_MHz": {"r²SCAN": 3628, "LAK": 3758, "HSE06": 3869}, "principal_values_MHz": {"r²SCAN": [3532, 3533, 3819], "LAK": [3653, 3655, 3967], "HSE06": [3766, 3767, 4074]}}, {"nucleus": "¹⁷O of atom 88", "neighbours_(and_how_many_O_each_metal_has)": "Ga at 1.87 Å (4 O), In at 2.13 Å (5 O), In at 2.20 Å (4 O)", "from_the_defect_Å": 3.24, "in_the_perfect_film": "Ga at 1.87 Å (4 O), In at 2.13 Å (5 O), In at 2.16 Å (5 O)", "moved_from_there_Å": 0.07, "spin_in_s,_p_and_d": {"r²SCAN": "0.004 0.043 0.000", "LAK": "0.004 0.045 0.000", "HSE06": "0.005 0.045 0.000"}, "isotropic_coupling_MHz": {"r²SCAN": -39.0, "LAK": -40.5, "HSE06": -41.6}, "principal_values_MHz": {"r²SCAN": [-30.4, -30.4, -56.3], "LAK": [-32.0, -32.1, -57.5], "HSE06": [-32.2, -32.2, -60.3]}}, {"nucleus": "¹⁷O of atom 117", "neighbours_(and_how_many_O_each_metal_has)": "Zn at 1.94 Å (4 O), In at 2.13 Å (4 O), In at 2.13 Å (5 O)", "from_the_defect_Å": 3.48, "in_the_perfect_film": "Zn at 1.95 Å (4 O), In at 2.11 Å (5 O), In at 2.12 Å (5 O)", "moved_from_there_Å": 0.04, "spin_in_s,_p_and_d": {"r²SCAN": "0.003 0.035 0.000", "LAK": "0.003 0.036 0.000", "HSE06": "0.003 0.035 0.000"}, "isotropic_coupling_MHz": {"r²SCAN": -26.3, "LAK": -26.0, "HSE06": -26.9}, "principal_values_MHz": {"r²SCAN": [-19.2, -19.3, -40.3], "LAK": [-19.3, -19.5, -39.4], "HSE06": [-19.6, -19.9, -41.3]}}, {"nucleus": "⁶⁷Zn of atom 66", "neighbours": "O at 1.94, 1.99 and 2.00 Å; H at 1.74 Å; nearest metal In at 2.85 Å", "from_the_defect_Å": 1.74, "in_the_perfect_film": "O at 1.92, 1.94, 1.95 and 2.01 Å; nearest metal Ga at 2.99 Å", "moved_from_there_Å": 0.15, "spin_in_s,_p_and_d": {"r²SCAN": "-0.001 0.007 0.014", "LAK": "-0.003 0.006 0.015", "HSE06": "0.000 0.008 0.011"}, "isotropic_coupling_MHz": {"r²SCAN": -7.3, "LAK": -13.1, "HSE06": -3.2}, "principal_values_MHz": {"r²SCAN": [-2.6, -7.5, -11.7], "LAK": [-7.8, -13.8, -17.8], "HSE06": [1.6, -4.0, -7.3]}}, {"nucleus": "¹¹⁵In of atom 28", "neighbours": "O at 2.10, 2.16, 2.21, 2.33 and 2.41 Å; H at 1.93 Å; nearest metal Zn at 2.85 Å", "from_the_defect_Å": 1.93, "in_the_perfect_film": "O at 2.06, 2.07, 2.12, 2.21 and 2.35 Å; nearest metal Zn at 3.06 Å", "moved_from_there_Å": 0.18, "spin_in_s,_p_and_d": {"r²SCAN": "0.007 0.007 0.004", "LAK": "0.007 0.009 0.003", "HSE06": "0.007 0.007 0.003"}, "isotropic_coupling_MHz": {"r²SCAN": 206, "LAK": 201, "HSE06": 197}, "principal_values_MHz": {"r²SCAN": [194, 196, 226], "LAK": [190, 191, 223], "HSE06": [186, 188, 217]}}, {"nucleus": "¹¹⁵In of atom 36", "neighbours": "O at 2.13, 2.16, 2.19, 2.20, 2.22 and 2.53 Å; nearest metal Zn at 3.24 Å", "from_the_defect_Å": 5.16, "in_the_perfect_film": "O at 2.13, 2.15, 2.18, 2.19, 2.21 and 2.61 Å; nearest metal Zn at 3.28 Å", "moved_from_there_Å": 0.05, "spin_in_s,_p_and_d": {"r²SCAN": "0.005 0.002 0.000", "LAK": "0.004 0.002 0.000", "HSE06": "0.004 0.002 0.000"}, "isotropic_coupling_MHz": {"r²SCAN": 145, "LAK": 115, "HSE06": 119}, "principal_values_MHz": {"r²SCAN": [143, 143, 150], "LAK": [112, 113, 120], "HSE06": [117, 117, 124]}}, {"nucleus": "¹¹⁵In of atom 40", "neighbours": "O at 2.08, 2.13, 2.13, 2.14 and 2.26 Å; nearest metal Zn at 3.15 Å", "from_the_defect_Å": 5.05, "in_the_perfect_film": "O at 2.07, 2.12, 2.12, 2.13 and 2.26 Å; nearest metal Zn at 3.14 Å", "moved_from_there_Å": 0.05, "spin_in_s,_p_and_d": {"r²SCAN": "0.004 0.001 0.000", "LAK": "0.003 0.001 0.000", "HSE06": "0.003 0.001 0.000"}, "isotropic_coupling_MHz": {"r²SCAN": 106, "LAK": 82, "HSE06": 92}, "principal_values_MHz": {"r²SCAN": [105, 105, 108], "LAK": [80, 81, 84], "HSE06": [90, 91, 94]}}], "ESR_pattern's_standard_deviation_mT": {"whole": {"r²SCAN": 373.7, "LAK": 386.8, "HSE06": 398.2}, "without_the_nucleus_that_adds_most": {"r²SCAN": 30.1, "LAK": 26.5, "HSE06": 26.7}}, "run_times": ["r²SCAN single point with spin, and hyperfine couplings, in VASP (168 atoms): 3,080 s on 16 vCPUs (AMD EPYC).", "LAK single point with spin, and hyperfine couplings, in VASP (168 atoms): 2,421 s on 16 vCPUs (Intel Xeon).", "HSE06 single point with spin, and hyperfine couplings, in VASP (168 atoms): 3,013 s on 32 vCPUs (AMD EPYC)."]}